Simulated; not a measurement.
{"formula": "Ca4P6O19", "space_group": "P-1", "property": "point defect", "of": {"defect": "Li on Ca's site", "site": ["Ca", "2i", 0.0264, 0.1837, 0.1478]}, "method": {"name": "r²SCAN supercell at one k-point, searched from several starting structures in PBEsol, corrected for its size, and set against HSE06's band edges", "program": "VASP 6.6.1, with our DFT code for the band edges and the permittivity, and pydefect 0.10.1 for the correction", "known_error": "Twenty-four acceptors' levels were 0.26 eV from measured ones on average, and mostly too deep; formation energies were 0.5 eV off for Schottky and Frenkel pairs, nearly all in halides, and a like calculation of neutral oxygen vacancies was 0.8 eV off."}, "notes": ["Only the nearest neighbours are listed, so longer bonds may be left out.", "The remaining notes are on the crystal's structure and ground state.", "The gap in r²SCAN is typically 20 to 30% too narrow, by our tests."], "caution": "Some of these results are doubtful; see the notes after them.", "structure": {"cell": {"a": 6.872, "b": 9.173, "c": 12.82, "alpha": 109.59, "beta": 99.91, "gamma": 91.63}, "sites": [["Ca", "2i", 0.0264, 0.1837, 0.1478], ["Ca", "2i", 0.0986, 0.6484, 0.3338], ["Ca", "2i", 0.1878, 0.0094, 0.6348], ["Ca", "2i", 0.3537, 0.8716, 0.1223], ["P", "2i", 0.125, 0.1875, 0.88], ["P", "2i", 0.2049, 0.6307, 0.6212], ["P", "2i", 0.2728, 0.0526, 0.3754], ["P", "2i", 0.2857, 0.4621, 0.0923], ["P", "2i", 0.3733, 0.3314, 0.5833], ["P", "2i", 0.465, 0.759, 0.8496], ["O", "2i", 0.0023, 0.1172, 0.9436], ["O", "2i", 0.0061, 0.7753, 0.2126], ["O", "2i", 0.0496, 0.5941, 0.6795], ["O", "2i", 0.1113, 0.0958, 0.2973], ["O", "2i", 0.1286, 0.4324, 0.1523], ["O", "2i", 0.1601, 0.7245, 0.5462], ["O", "2i", 0.1792, 0.9681, 0.4417], ["O", "2i", 0.2197, 0.2677, 0.6307], ["O", "2i", 0.2404, 0.35, 0.9652], ["O", "2i", 0.2891, 0.0892, 0.8369], ["O", "2i", 0.2887, 0.477, 0.5504], ["O", "2i", 0.3066, 0.8138, 0.9163], ["O", "2i", 0.3355, 0.6204, 0.0943], ["O", "2i", 0.3502, 0.1336, 0.1202], ["O", "2i", 0.3892, 0.2156, 0.4635], ["O", "2i", 0.3902, 0.7255, 0.7181], ["O", "2i", 0.4241, 0.6185, 0.3492], ["O", "2i", 0.4378, 0.9725, 0.3201], ["O", "2i", 0.4901, 0.4047, 0.1422]], "relaxed_in": "r²SCAN", "starting_structure": "a calculated one from the Materials Project"}, "values": {"stable_charges": null, "transition_levels": null, "formation_energy_with_fermi_level_at_valence_band_top_eV": null, "formation_energy_with_fermi_level_in_mid_gap_eV": null}, "ground_state": {"method": "r²SCAN", "program": "our DFT code", "energy_above_hull_meV_per_atom": 1, "magnetic_order": "none"}, "notes_on_the_results": {"notes": ["Charges from +1 to −1 were calculated, in a supercell of 116 atoms whose images lie 11.3 Å apart. There, at one mean-value k-point, away from Γ, VASP relaxed eleven defect structures with PBEsol, and then, with r²SCAN, the best at each charge that the defect held. A relaxation stops, often at its first step in the second functional, once it is predicted to gain under 4 meV more in the first or 8 meV in the second, and that gain is counted. One that runs out of steps may have up to 50 meV left. The size correction (after Kumagai and Oba) uses a static permittivity of 6.1 to 10.7 by axis. Of three sites it is on the one that is lowest at a charge of −1, by 0.01 and 0.14 eV in PBEsol. Its other charges were started only there, and on another site its levels may differ. Of the four sites that Ca has, only three were calculated.", "The band edges are HSE06's, by our DFT code, 7.4 eV apart. Aligned by the mean electrostatic potential, HSE06's valence-band top lies 0.83 eV below r²SCAN's, and its conduction-band bottom 0.35 eV above r²SCAN's, whose gap is 6.26 eV with the supercell's settings. Unless it is said below, a deep level stays put while those edges move, so its depth changes by that edge's shift.", "The defect's levels aren't settled, since at a charge of +1 a run didn't finish or didn't settle.", "The study goes on without counting those runs of the defect, so none of the numbers below is settled. As the Fermi level rises through the gap, the defect's charge goes from 0 to −1. (0/−1) lies 2.16 eV above the valence-band top and 5.28 eV below the conduction-band bottom: its hole traps itself on a pair of O that were 2.83 Å apart. That comes from the closed shell's own orbital, counted from the band edge, which avoids the self-interaction that spreads such a carrier. This level moves with that edge, so HSE06's shift is no part of its depth.", "At a charge of −1, it has 5 O at 2.05 to 2.45 Å, where Ca had 7 O at 2.30 to 2.60 Å (of which 2 O are now 3.11 to 3.32 Å away), and lies 0.6 Å off the site. At a charge of 0 the defect has the trapped hole. It is shared by two O, which close from 2.83 to 2.26 Å and hold 63% and 27% of its orbital.", "Formation energy, not settled: −0.33 eV with the Fermi level in mid-gap (1.23 eV at the valence-band top and −4.04 eV at the conduction-band bottom), under the conditions of growth that favour the defect most, with chemical potentials, counted from the elements at 0 K, of −3.79 eV for Li and −7.44 eV for Ca, in equilibrium with O₂ gas at 1000 K and 1 bar, solid Ca₂P₂O₇, solid CaP₂O₆ and solid LiCaP₃O₉. Where the energy is below zero, the defect would form until it had moved the Fermi level.", "At a charge of 0 the defect can capture an electron from the conduction-band bottom, which frees 5.28 eV. Its luminescence isn't settled, since its levels aren't, so these numbers are only for information. The atoms then move, by 5.3 amu^½ Å in mass-weighted distance, and give 1.88 eV to phonons, so the emission peaks at 3.39 eV. Of that relaxation, 0.41 eV is the correction for the cell's size, mostly for the ions' polarisation beyond it. The motion and its forces are only those within the cell. By the forces that set off that motion, the phonons' mean energy is 83 meV, and so the Huang–Rhys factor is 23. That makes the band 0.93 eV wide at half its height in the cold, and 0.97 eV at 300 K. The two states' parabolas cross 1.5 eV up, which is the classical barrier to capture without light. Any error in HSE06's gap passes into these energies.", "At a charge of +1 at least one starting structure didn't settle, or rearranged the whole cell, and is left out."]}, "run_times": {"this_property": ["Our DFT code, r²SCAN single point (58 atoms, 18 k-points): 13 s on 16 vCPUs (AMD EPYC).", "Our DFT code, HSE06 single point with band energies (58 atoms, 12 k-points, bands at 1 k-point): 4.4 min on 32 vCPUs (AMD EPYC).", "Our DFT code, r²SCAN single point with band energies (58 atoms, 36 k-points, bands at 4 k-points): 26 s on 16 vCPUs (AMD EPYC).", "Our DFT code, r²SCAN DFPT Γ-point phonons, permittivity and Born charges with their ground state (58 atoms, 18 k-points, further k-points of its own for the field's response): 5.6 min on 16 vCPUs (AMD EPYC).", "pydefect, finite-size charge corrections, 24 runs: 2 to 5 s each on 4 vCPUs (AMD EPYC), summing to 70 s.", "Its runs, timed or not, include those on the perfect crystal, and any on an element, but not those behind its hull of competing phases."]}}